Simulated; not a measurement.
{"formula": "Ag2HgSnSe2S2", "space_group": "Fmm2", "property": "electric field gradients and quadrupole couplings", "method": {"name": "r²SCAN+rVV10", "program": "dft", "known_error": "These runs use's own PAW data, which differ from the ground state's."}, "notes": ["The gradients are for atoms at rest. Vzz is the tensor's principal value of largest size. A coupling is the size of eQVzz/h, for the isotope's tabulated quadrupole moment Q (Stone, IAEA, INDC(NDS)-0833, 2021).", "Spin–orbit coupling is left out, which can move the gradients at and beside Hg and Sn. In our tests it moved some heavy elements' by next to nothing, and Bi's in Bi₂Se₃ by over half.", "We haven't compared a gradient at Hg with measurement, so the known error doesn't cover it.", "The remaining notes are on the crystal's structure and ground state.", "r²SCAN+rVV10 puts Cu's and Ag's filled d levels too high, so such a compound's gap is typically 0.6 to 1.1 eV too narrow, and can close."], "caution": "Some of these results are doubtful; see the notes after them.", "values": {"sites": {"Ag": {"Vzz_1e21_V_per_m2": 5.01, "asymmetry": 0.21}, "Hg": {"Vzz_1e21_V_per_m2": 8.03, "asymmetry": 0.13, "Vzz_axis": "along c", "isotope": "201Hg", "quadrupole_coupling_size_MHz": 75.1, "highest_NQR_line_MHz": 37.7}, "Sn": {"Vzz_1e21_V_per_m2": -0.24, "asymmetry": 0.73}, "Se": {"Vzz_1e21_V_per_m2": 25.7, "asymmetry": 1.0}, "S": {"Vzz_1e21_V_per_m2": 10.1, "asymmetry": 0.54, "isotope": "33S", "quadrupole_coupling_size_MHz": 16.9, "highest_NQR_line_MHz": 8.87}}}, "structure": {"cell": {"a": 8.166, "b": 8.421, "c": 12.063}, "sites": [["Ag", "8b", 0.25, 0.25, 0], ["Hg", "4a", 0, 0, 0.2337], ["Sn", "4a", 0, 0, 0.734], ["Se", "8c", 0, 0.2415, 0.8607], ["S", "8d", 0.2375, 0, 0.6119]], "relaxed_in": "r²SCAN+rVV10", "starting_structure": "a calculated one from the Open Quantum Materials Database"}, "ground_state": {"method": "r²SCAN+rVV10", "program": "dft", "energy_above_hull_meV_per_atom": 33, "magnetic_order": "none"}, "notes_on_the_results": {"notes": ["At Ag, Sn, Se and S, a coarser mesh of k-points may change the gradient by up to a quarter, or by 0.04 × 10²¹ V/m² where it is small.", "Where the asymmetry is near 1, Vzz's sign and axis say little."]}, "run_times": {"this_property": ["r²SCAN+rVV10 single point with electric field gradients (8 atoms, 2,025 k-points): 2.4 min on 4 vCPUs (Intel Xeon).", "r²SCAN+rVV10 single point with electric field gradients on a coarser k-mesh as a check (8 atoms, 972 k-points): 38 s on 4 vCPUs (AMD EPYC).", "Together these used 12 vCPU-minutes."]}}